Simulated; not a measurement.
{"formula": "YSiF7", "space_group": "P2_1", "property": "relaxed structure and formation energy", "method": {"name": "r²SCAN", "program": "dft", "known_error": "On oxides and halides in our tests, it missed measured formation enthalpies by 0.07 eV per atom and volumes by 1% on average. Its competing phases and elements may have used one too. Put on one zero, their energies agreed within 0.13 meV per atom in nine of ten, but about one magnetic run in fifty ended in another state."}, "notes": ["A learned potential took the relaxation's first steps, and DFT finished it. No distortion of lower symmetry was looked for, except any that an order of spins or orbitals brings, so the crystal may be unstable against one.", "The hull is built from a list of measured and predicted phases of these elements, in the same method. Most of those were relaxed by a learned potential and then loosely by DFT, which in a few left the potential's cell as it was.", "In our tests the cohesive energies of 22 transition metals missed by 0.4 eV per atom on average, and a compound carries its elements' errors in proportion.", "A label such as F1 counts that element's sites, in the structure's order.", "The formation energy is relative to hcp Y (ferromagnetic in r²SCAN, unlike the real metal; the moments lower that metal by about 40 meV per Y atom), diamond Si and F₂ molecules.", "The gap of a halide in r²SCAN is typically 25 to 35% too narrow, by our tests."], "caution": "Some of these results are doubtful; see the notes after them.", "structure": {"cell": {"a": 5.729, "b": 5.166, "c": 7.67, "beta": 101.69}, "sites": [["Y", "2a", 0.1661, 0, 0.1877], ["Si", "2a", 0.3053, 0.0175, 0.7191], ["F", "2a", 0.0842, 0.7999, 0.7123], ["F", "2a", 0.105, 0.263, 0.7017], ["F", "2a", 0.0969, 0.6333, 0.0365], ["F", "2a", 0.2646, 0.0054, 0.4958], ["F", "2a", 0.3514, 0.0349, 0.9439], ["F", "2a", 0.485, 0.281, 0.2628], ["F", "2a", 0.48, 0.7413, 0.2801]], "relaxed_in": "r²SCAN", "before_relaxation": {"source": "a guess, made by putting other elements into another crystal's structure, and relaxing or resizing it with learned potentials", "space_group": "P2_1", "cell": {"a": 5.699, "b": 5.203, "c": 7.651, "beta": 101.63}, "sites": [["Y", "2a", 0.1629, 0, 0.1877], ["Si", "2a", 0.3077, 0.0178, 0.7191], ["F", "2a", 0.0938, 0.7909, 0.7127], ["F", "2a", 0.097, 0.2523, 0.6986], ["F", "2a", 0.098, 0.6324, 0.0386], ["F", "2a", 0.2672, 0.0046, 0.4954], ["F", "2a", 0.3508, 0.0336, 0.9442], ["F", "2a", 0.4726, 0.2927, 0.2619], ["F", "2a", 0.4866, 0.7516, 0.2793]]}}, "values": {"formation_energy_eV_per_atom": -3.891, "energy_above_hull_meV_per_atom": 10, "cohesive_energy_eV_per_atom": 5.55, "band_gap_eV": 8.58, "gap_is_direct": false, "least_direct_gap_eV": 8.59, "density_g_per_cm3": 3.74, "volume_Å3_per_atom": 12.35, "magnetic_order": "none", "dimensions_of_bonding": 3, "is_polar": true, "nearest_neighbours_Å": {"Si–F": 1.68, "Y–F": 2.16}, "neighbours": {"Y": "8 F at 2.16 to 2.34 Å", "Si": "6 F (1 at 1.68, 3 at 1.69 and 2 at 1.70 Å) [SiF₆ octahedron]", "F1, F2, F4, F5, F6 and F7": "1 Si at 1.68 to 1.70 Å and 1 Y at 2.24 to 2.34 Å", "F3": "2 Y at 2.16 and 2.21 Å (135° apart)"}, "shortest_distances_of_other_pairs_Å": {"Y–Si": 3.84}, "lowest_mixture_of_other_formulas": [{"formula": "SiF4", "space_group": "I-43m", "share_of_atoms": 0.556, "formation_energy_eV_per_atom": -3.381, "structure_is_from": "the Materials Project"}, {"formula": "YF3", "space_group": "Pnma", "share_of_atoms": 0.444, "formation_energy_eV_per_atom": -4.486, "structure_is_from": "the Materials Project"}], "energy_above_that_mixture_meV_per_atom": -19}, "notes_on_the_results": {"notes": ["Through its 8 F, Y shares corners with 2 Y and 6 Si. Through its 6 F, Si shares corners with 6 Y.", "The crystal lies 10 meV per atom above another structure of this formula, one built by analogy with a form of YPtF₇, in space group P2_1/c. That structure has a formation energy of −3.901 eV per atom and 12.2 Å³ per atom, and is listed with 36 atoms in its primitive cell. On its own mesh of k-points, that structure's gap is 8.7 eV in r²SCAN.", "The relaxed crystal is itself among the listed phases, one built by analogy with a form of YSnF₇.", "No moments survive from a start with parallel spins.", "The band gap is indirect, from Γ to the zone-boundary point k = (0, 0, 0.5). The least direct gap lies at Γ. Here k is in the reciprocal axes of the conventional cell."]}, "run_times": {"relaxation_and_ground_state": ["The learned potential PET-MAD, first guess at the structure, which DFT may not use (18 atoms): 14 s on 4 vCPUs (AMD EPYC).", "r²SCAN single point (18 atoms, 48 k-points, spin-polarised): 18 s on 4 vCPUs (AMD EPYC).", "r²SCAN single point (18 atoms, 180 k-points): 11 s on 16 vCPUs (AMD EPYC).", "r²SCAN relaxation (18 atoms, 48 k-points, 5 steps): 10 s on 16 vCPUs (AMD EPYC).", "r²SCAN single point with band energies (18 atoms, 48 k-points, bands at 96 k-points): 15 s on 16 vCPUs (AMD EPYC).", "r²SCAN single point with band energies (18 atoms, 48 k-points, bands at 10 k-points): 18 s on 4 vCPUs (AMD EPYC).", "Together these used 13 vCPU-minutes."]}}